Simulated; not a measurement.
{"formula": "HgCd3Te4", "space_group": "P-4m2", "property": "Bader charges", "method": {"name": "r²SCAN+rVV10, with Bader's analysis of the density", "program": "our DFT code", "known_error": "In our tests on over 100 crystals, our DFT code's and VASP's mean charges of an element differed by 0.01 e in the median, and by about 0.3 e at most, in perchlorates, where our DFT code's match a calculation with all the electrons."}, "notes": ["Sites are numbered by element in the order of the structure's list, and are given only where an element's atoms differ by 0.05 e or more.", "A Bader charge is not an oxidation state: in a salt it's usually smaller, and in an alloy it also counts how the atoms share the space.", "Our own script averages the atoms' charges, and gives any maximum of the density on a bond between two like atoms of a non-metal or metalloid to those atoms.", "The values leave out spin–orbit coupling.", "The remaining notes are on the crystal's structure and ground state.", "The ground state's two gaps alone don't show whether spin–orbit coupling has inverted the bands.", "Without spin–orbit coupling, a narrow gap in r²SCAN+rVV10 of a compound of Sb, Te, Hg or Tl can be too wide as well as too narrow.", "With spin–orbit coupling a gap in r²SCAN+rVV10 is usually too narrow, unless the bands are inverted, so it needn't be nearer the real one than the gap without."], "structure": {"cell": {"a": 4.611, "c": 13.03}, "sites": [["Hg", "1a", 0, 0, 0], ["Cd", "1d", 0, 0, 0.5], ["Cd", "2f", 0.5, 0.5, 0.2501], ["Te", "2g", 0, 0.5, 0.1256], ["Te", "2g", 0, 0.5, 0.625]], "relaxed_in": "r²SCAN+rVV10", "starting_structure": "a calculated one from the Alexandria database"}, "values": {"mean_charges_e": {"Hg": 0.18, "Cd": 0.6, "Te": -0.5}, "charges_of_unlike_sites_e": {"Te1": -0.39, "Te2": -0.61}, "mean_basin_volumes_Å3": {"Hg": 29.9, "Cd": 24.6, "Te": 43.3}}, "ground_state": {"method": "r²SCAN+rVV10", "program": "our DFT code", "energy_above_hull_meV_per_atom": 3, "magnetic_order": "none"}, "run_times": {"this_property": ["Our DFT code, r²SCAN+rVV10 single point with Bader charges (8 atoms, 128 k-points): 15 s on 4 vCPUs (AMD EPYC)."]}}